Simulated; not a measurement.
{"formula": "PuMnRuSi2", "space_group": "I-4m2", "property": "plasma frequency and Fermi velocity", "method": {"name": "r²SCAN", "program": "The DFT code and BoltzTraP2 26.3.1", "known_error": "In our tests on 28 metals, its plasma frequencies missed the measured ones by 13% in the median and were mostly too high, most of all in the magnets Fe and FeSn, at 1.7 and 2.6 times the measured."}, "notes": ["BoltzTraP2 interpolated the bands from 540 irreducible k-points. The sums over the Fermi surface are at 300 K, without spin–orbit coupling, averaged over magnetic domains. The plasma frequency is Drude's, unscreened. All electrons are taken to have one mean free path λ, which isn't calculated. Correlations that make electrons heavier are left out.", "In reality an actinide's 5f bands are much changed by spin–orbit coupling and by correlation, which are left out, so these figures are only a rough guide wherever those bands reach the Fermi level.", "These are the figures of the magnetic order that is given, and can change much with that order.", "The remaining notes are on the crystal's structure and ground state.", "A partly filled 5f shell has several states in r²SCAN, and a calculation can end in one that is up to 0.1 eV per atom above the lowest, with another gap and another ranking of the magnetic orders. In our tests, r²SCAN's volumes for metals with moments on plutonium ran from 6% too small to 10% too large.", "The ground state's moments on plutonium are the spins alone, without the orbital moments that spin–orbit coupling brings. The real moments on plutonium, and their order, may be quite different, and in many such metals they vanish.", "DFT can miss strong correlation in the 5f bands of plutonium, so the real states at the Fermi level may be quite different.", "r²SCAN can give a metal moments that are too large, or that the real one lacks, and can choose the wrong order."], "caution": "The crystal's structure or ground state is in some doubt; see the notes after the results.", "values": {"plasma_frequency_eV": 2.2, "rms_fermi_velocity_1e5_m_per_s": 2.22, "resistivity_times_mean_free_path_1e-16_ohm_m2": 25.7, "lowest_plasma_frequency_eV": 1.23, "highest_plasma_frequency_eV": 2.55, "resistivity_times_mean_free_path_along_best_axis_1e-16_ohm_m2": 19.7, "resistivity_times_mean_free_path_along_worst_axis_1e-16_ohm_m2": 65.8}, "structure": {"cell": {"a": 3.97, "c": 10.531}, "sites": [["Pu", "2a", 0, 0, 0], ["Mn", "2c", 0, 0.5, 0.25], ["Ru", "2d", 0, 0.5, 0.75], ["Si", "4e", 0, 0, 0.3817]], "relaxed_in": "r²SCAN", "starting_structure": "a calculated one from the Alexandria database"}, "ground_state": {"method": "r²SCAN", "program": "dft", "energy_above_hull_meV_per_atom": 0, "magnetic_order": "antiferromagnetic"}, "notes_on_the_results": {"notes": ["The plasma frequency is 2.55 eV in the ab plane and 1.23 along c, with a root mean square of 2.20. On their own k-mesh, these sums have 0.62 states per eV and atom at the Fermi level.", "The resistivity times λ is 19.7 × 10⁻¹⁶ Ω m² in the ab plane and 65.8 along c, with a harmonic mean of 25.7.", "The remaining notes are on the crystal's structure and ground state.", "In its magnetic order, a distortion strains the crystal by up to 2.5% and shifts atoms by up to 0.05 Å, which is averaged out in the structure that is given.", "Spin–orbit coupling takes the ground state's density of states at the Fermi level from 0.64 to 1.06 per eV per atom. So large a change may come from a sharp peak, and is then unreliable."]}, "run_times": {"this_property": ["r²SCAN single point with band energies, 5 runs (10 atoms, 600 k-points, spin-polarised): from 46 s (bands at 320 k-points) to 2.4 min (bands at 540 k-points) on 16 vCPUs, summing to 6.8 min.", "BoltzTraP2, band interpolation and Boltzmann transport, 3 runs (10 atoms, 12 bands): from 4 s (90 irreducible k-points) to 6 s (540 irreducible k-points) on 4 vCPUs (Intel Xeon), summing to 15 s.", "Together these used 1.8 vCPU-hours."]}}